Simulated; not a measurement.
{"formula": "TaVNi", "space_group": "Amm2", "property": "electric field gradients and quadrupole couplings", "method": {"name": "r²SCAN", "program": "our DFT code", "known_error": "In our tests on 74 crystals, 83 quadrupole couplings of various elements lay typically 10% from the measured ones, and within 25% four times in five, though small ones can be far off."}, "notes": ["The gradients are for atoms at rest. Vzz is the tensor's principal value of largest size. A coupling is the size of eQVzz/h, for the isotope's tabulated quadrupole moment Q (Stone, IAEA, INDC(NDS)-0833, 2021). A site's number counts its element's sites in the structure's order.", "Spin–orbit coupling is left out, which can move the gradients at and beside Ta. In our tests it moved some heavy elements' by next to nothing, and Bi's in Bi₂Se₃ by over half."], "caution": "Some of these results are doubtful; see the notes after them.", "structure": {"cell": {"a": 8.008, "b": 4.878, "c": 8.439}, "sites": [["Ta", "4c", 0.1942, 0, 0], ["Ta", "4c", 0.3157, 0, 0.3347], ["V", "2a", 0, 0, 0.4868], ["V", "2b", 0.5, 0, 0.8149], ["V", "4d", 0, 0.2457, 0.2459], ["Ni", "4c", 0.2556, 0, 0.6595], ["Ni", "4e", 0.5, 0.2444, 0.0633]], "relaxed_in": "r²SCAN", "starting_structure": "a calculated one from the Materials Project"}, "values": {"sites": {"Ta1": {"Vzz_1e21_V_per_m2": -1.94, "asymmetry": 0.17, "isotope": "181Ta", "quadrupole_coupling_size_MHz": 149, "highest_NQR_line_MHz": 31.8}, "Ta2": {"Vzz_1e21_V_per_m2": -8.66, "asymmetry": 0.47, "isotope": "181Ta", "quadrupole_coupling_size_MHz": 664, "highest_NQR_line_MHz": 139}, "V1": {"Vzz_1e21_V_per_m2": -3.51, "asymmetry": 0.8, "Vzz_axis": "along a", "isotope": "51V", "quadrupole_coupling_size_MHz": 4.42, "highest_NQR_line_MHz": 0.882}, "V2": {"Vzz_1e21_V_per_m2": -1.86, "asymmetry": 0.07, "Vzz_axis": "along c", "isotope": "51V", "quadrupole_coupling_size_MHz": 2.34, "highest_NQR_line_MHz": 0.502}, "V3": {"Vzz_1e21_V_per_m2": 3.02, "asymmetry": 0.51, "Vzz_axis": "at 40° to its shortest bond (to V)", "isotope": "51V", "quadrupole_coupling_size_MHz": 3.8, "highest_NQR_line_MHz": 0.791}, "Ni1": {"Vzz_1e21_V_per_m2": 2.78, "asymmetry": 0.09, "isotope": "61Ni", "quadrupole_coupling_size_MHz": 10.9, "highest_NQR_line_MHz": 5.45}, "Ni2": {"Vzz_1e21_V_per_m2": 4.0, "asymmetry": 0.54, "isotope": "61Ni", "quadrupole_coupling_size_MHz": 15.7, "highest_NQR_line_MHz": 8.2}}}, "ground_state": {"method": "r²SCAN", "program": "our DFT code", "energy_above_hull_meV_per_atom": 12, "magnetic_order": "none"}, "notes_on_the_results": {"notes": ["By Löwdin's projections, V1's d orbitals hold 4.04 electrons, and dxy + dx²−y² − (dxz + dyz)/2 − dz² is +0.12, with z along the axis of Vzz; V2's d orbitals hold 4.01 electrons, and dxy + dx²−y² − (dxz + dyz)/2 − dz² is +0.06, with z along the axis of Vzz; V3's d orbitals hold 4.05 electrons, and dxy + dx²−y² − (dxz + dyz)/2 − dz² is −0.15, with z along the axis of Vzz. These counts move charge from anions to cations, so they compare only between sites with like neighbours, and to about 0.03 electron. A positive imbalance makes Vzz more positive, but uneven p orbitals, which aren't counted, often outweigh it.", "The gradient at Ni1 and Ni2 is less sure than the known error says. In our repeats of gradients over 0.3 × 10²¹ V/m² that passed our other checks, our DFT code's and VASP's sizes differed by over a quarter at 17 of 48 sites of Ni and 12 of 44 of Ir, against 4% of all others.", "At Ta1, Ta2, Ni1 and Ni2, a coarser mesh of k-points may change the gradient by up to a quarter, or by 0.04 × 10²¹ V/m² where it is small."]}, "run_times": {"this_property": ["Our DFT code, r²SCAN single point with electric field gradients, 2 runs (12 atoms): 29 s (600 k-points) and 49 s (1,200 k-points) on 16 vCPUs (AMD EPYC).", "Our DFT code, r²SCAN single point (12 atoms, 600 k-points): 30 s on 16 vCPUs (AMD EPYC).", "Together these used 29 vCPU-minutes."]}}